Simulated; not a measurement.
{"formula": "Cd(SH)Cl", "space_group": "Pmn2_1", "property": "band gap", "method": {"name": "HSE06, without phonons or spin–orbit coupling, but for the values that name the coupling", "program": "dft", "known_error": "In our tests on 150 semiconductors to which it gave 1 to 4 eV, HSE06 missed the measured gap by 0.3 eV on average, and was up to about 1 eV too narrow in ionic ones."}, "notes": ["Coordinates of k are in the reciprocal axes of the conventional cell."], "values": {"band_gap_eV": 2.91, "gap_type": "indirect", "valence_top_at": "zone-boundary point k = (0, 0.5, 0)", "conduction_bottom_at": "Γ", "least_direct_gap_eV": 3.03, "least_direct_gap_at": "Γ", "band_gap_with_spin_orbit_eV": 2.91}, "structure": {"cell": {"a": 3.972, "b": 6.561, "c": 6.05}, "sites": [["Cd", "2a", 0, 0.2404, 0], ["H", "2a", 0, 0.7766, 0.1002], ["S", "2a", 0, 0.9134, 0.2668], ["Cl", "2a", 0, 0.5829, 0.7413]], "relaxed_in": "r²SCAN", "starting_structure": "a calculated one, made by putting other elements into a structure from the Materials Project or the Crystallography Open Database and relaxing it with the learned potential PET-OMat"}, "ground_state": {"method": "r²SCAN", "program": "dft", "energy_above_hull_meV_per_atom": 0, "band_gap_eV": 2.34, "magnetic_order": "none"}, "notes_on_the_results": {"notes": ["Spin–orbit coupling doesn't change the gap in r²SCAN on this structure, and so is taken not to change HSE06's."]}, "run_times": {"this_property": ["HSE06 single point with band energies (8 atoms, 64 k-points, bands at 2 k-points): 12 s on 16 vCPUs (AMD EPYC).", "r²SCAN+SOC single point with band energies (8 atoms, 60 k-points, with a search for the band edges over many further k-points): 13 s on 16 vCPUs (AMD EPYC).", "Together these used 6.7 vCPU-minutes.", "Of these, the runs added for a study of the band edges with spin–orbit coupling (methods run: r²SCAN+SOC) used 3.5 vCPU-minutes.", "A calculation may also rest on runs that weren't added for it."]}}